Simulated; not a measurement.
{"formula": "Ca2IClF2", "space_group": "P4mm", "property": "relaxed structure and formation energy", "method": {"name": "r²SCAN+rVV10", "program": "dft"}, "notes": ["A learned potential took the relaxation's first steps, and DFT finished it. No distortion of lower symmetry was looked for, except any that an order of spins or orbitals brings, so the crystal may be unstable against one.", "The values with spin–orbit coupling rest on a further run, with no atom moved. All the others leave it out.", "The hull is built from a list of measured and predicted phases of these elements, in the same method. Most of those were relaxed by a learned potential and then loosely by DFT, which in a few left the potential's cell as it was.", "A label such as Ca1 counts that element's sites, in the structure's order.", "The formation energy is relative to fcc Ca, solid I₂, Cl₂ molecules and F₂ molecules.", "Our list of phases has no other structure of this formula, so none was compared.", "The gap of a halide in r²SCAN+rVV10 is typically 25 to 35% too narrow, by our tests."], "structure": {"cell": {"a": 3.904, "c": 8}, "sites": [["Ca", "1a", 0, 0, 0], ["Ca", "1b", 0.5, 0.5, 0.323], ["I", "1a", 0, 0, 0.5372], ["Cl", "1b", 0.5, 0.5, 0.8714], ["F", "2c", 0.5, 0, 0.17]], "relaxed_in": "r²SCAN+rVV10", "before_relaxation": {"source": "a calculated one, made by putting other elements into a structure from the Materials Project or the Crystallography Open Database and relaxing it with the learned potential PET-OMat", "space_group": "P4mm", "cell": {"a": 3.933, "c": 8.51}, "sites": [["Ca", "1a", 0, 0, 0], ["Ca", "1b", 0.5, 0.5, 0.3118], ["I", "1a", 0, 0, 0.5166], ["Cl", "1b", 0.5, 0.5, 0.8695], ["F", "2c", 0.5, 0, 0.161]]}}, "values": {"formation_energy_eV_per_atom": -3.32, "energy_above_hull_meV_per_atom": 21, "cohesive_energy_eV_per_atom": 4.81, "band_gap_eV": 4.5, "gap_is_direct": false, "least_direct_gap_eV": 4.74, "density_g_per_cm3": 3.82, "volume_Å3_per_atom": 20.32, "magnetic_order": "none", "formation_energy_with_spin_orbit_eV_per_atom": -3.315, "band_gap_with_spin_orbit_eV": 4.41, "least_direct_gap_with_spin_orbit_eV": 4.41, "dimensions_of_bonding": 3, "is_polar": true, "nearest_neighbours_Å": {"Ca–F": 2.3, "Ca–Cl": 2.95, "Ca–I": 3.25}, "neighbours": {"Ca1": "4 F at 2.38 Å, 4 Cl at 2.95 Å and 1 I at 3.70 Å [1 more I at 4.30 Å]", "Ca2": "4 F at 2.30 Å and 4 I at 3.25 Å [CaF₄I₄ square antiprism]", "I": "5 Ca (4 at 3.25 and 1 at 3.70 Å)", "Cl": "4 Ca at 2.95 Å", "F": "4 Ca (2 at 2.30 and 2 at 2.38 Å)"}, "shortest_distances_of_other_pairs_Å": {"Ca–Ca": 3.78}, "lowest_mixture_of_other_formulas": [{"formula": "CaClF", "space_group": "P4/nmm", "share_of_atoms": 0.5, "formation_energy_eV_per_atom": -3.595, "structure_is_from": "the Materials Project"}, {"formula": "CaIF", "space_group": "P4/nmm", "share_of_atoms": 0.5, "formation_energy_eV_per_atom": -3.086, "structure_is_by_analogy": true}], "energy_above_that_mixture_meV_per_atom": 21}, "notes_on_the_results": {"notes": ["Through its 1 I, 4 Cl and 4 F, Ca1 shares faces with 4 Ca, edges with 4 Ca, and corners with 8 Ca. Through its 4 I and 4 F, Ca2 shares faces with 4 Ca, edges with 4 Ca, and corners with 8 Ca.", "The crystal's strongest bonds, judged by their lengths, formed layers before its relaxation, and now form a three-dimensional network. A bond that joins them, Ca–I, has shortened from 4.11 to 3.70 Å.", "No moments survive from a start with parallel spins.", "The band gap is indirect, from R to Γ. The least direct gap lies at Γ."], "on_the_method": {"known_error": "On compounds with a large volume per atom in our tests, it missed measured formation enthalpies by 0.06 eV per atom and volumes by 1.7% on average. Its competing phases and elements may have used any of our builds. Put on one zero, their energies agreed within 0.13 meV per atom in nine of ten, but about one magnetic run in fifty ended in another state."}}, "run_times": {"relaxation_and_ground_state": ["The learned potential PET-MAD, first guess at the structure, which DFT may not use (6 atoms): 10 s on 4 vCPUs (Intel Xeon).", "r²SCAN+rVV10 single point, 2 runs (6 atoms): 5 s (75 k-points) and 16 s (64 k-points, spin-polarised) on 4 vCPUs (Intel Xeon).", "r²SCAN+rVV10 relaxation, 2 runs (6 atoms): 13 s (294 k-points, 2 steps) and 23 s (64 k-points, 7 steps) on 4 vCPUs (Intel Xeon).", "r²SCAN+rVV10 single point with band energies, 2 runs (6 atoms, 64 k-points): 7 s (bands at 15 k-points) and 13 s (bands at 70 k-points) on 4 vCPUs (Intel Xeon).", "r²SCAN+rVV10+SOC single point with band energies (6 atoms, 75 k-points, bands at 11 k-points): 13 s on 4 vCPUs (Intel Xeon).", "Together these used 6.7 vCPU-minutes."]}}